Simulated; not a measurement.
{"formula": "KTiTcS3", "space_group": "P2_1/m", "property": "band gap", "method": {"name": "HSE06, without phonons or spin–orbit coupling, but for the values that name the coupling", "program": "dft", "known_error": "In our tests on 27 semiconductors to which it gave under 1 eV, HSE06 missed the measured gap by 0.2 eV on average."}, "notes": ["HSE06's band edges were sought on its k-mesh, at points where the ground state's bands lie at or near their edges, and where its own levels pointed to a narrower gap. So a place that symmetry doesn't fix is usually taken from those bands, and is only rough.", "The change that spin–orbit coupling makes to the gap is from HSE06 made self-consistent with it.", "Coordinates of k are in the reciprocal axes of the conventional cell."], "caution": "The crystal's structure or ground state is in some doubt; see the notes after the results.", "structure": {"cell": {"a": 8.483, "b": 3.407, "c": 9.504, "beta": 113.51}, "sites": [["K", "2e", 0.2207, 0.25, 0.2316], ["Ti", "2e", 0.6825, 0.25, 0.1543], ["Tc", "2e", 0.0902, 0.25, 0.6133], ["S", "2e", 0.123, 0.25, 0.8705], ["S", "2e", 0.5356, 0.25, 0.8668], ["S", "2e", 0.7829, 0.25, 0.4689]], "relaxed_in": "r²SCAN", "starting_structure": "a calculated one from the Alexandria database"}, "values": {"band_gap_eV": 0.37, "gap_type": "indirect", "valence_top_at": "Γ", "conduction_bottom_at": "near k = (0.04, 0.48, 0)", "least_direct_gap_eV": 0.61, "least_direct_gap_at": "Γ", "band_gap_with_spin_orbit_eV": 0.37, "least_direct_gap_with_spin_orbit_eV": 0.61}, "ground_state": {"method": "r²SCAN", "program": "dft", "energy_above_hull_meV_per_atom": 85, "band_gap_eV": 0.0, "magnetic_order": "none"}, "notes_on_the_results": {"notes": ["The remaining notes are on the crystal's structure and ground state.", "The ground state's bands, in r²SCAN, touch or overlap only slightly, and that functional can close a real gap."]}, "run_times": {"this_property": ["HSE06 single point with band energies, 6 runs (12 atoms): from 14 s (18 k-points, bands at 5 k-points) to 42 s (70 k-points, bands at 5 k-points) on 16 vCPUs (Intel Xeon), summing to 2.9 min.", "HSE06 single point, 3 runs (12 atoms): from 10 s (18 k-points) to 17 s (36 k-points) on 16 vCPUs, summing to 39 s.", "r²SCAN+SOC single point with band energies (12 atoms, 120 k-points, with a search for the band edges over many further k-points): 26 s on 16 vCPUs (Intel Xeon).", "HSE06+SOC single point with band energies, 2 runs (12 atoms, 36 k-points): 4.3 min (bands at 2 k-points) and 5.5 min (bands at 5 k-points) on 16 vCPUs (Intel Xeon).", "Together these used 3.7 vCPU-hours."]}}